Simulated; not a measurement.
{"formula": "BiAsO3", "space_group": "P2_1/c", "property": "lattice thermal conductivity", "of": {"temperature_K": 300}, "method": {"name": "the phonons' Boltzmann equation with three-phonon, four-phonon and isotope scattering, and wave-like tunnelling between branches, on forces from r²SCAN+rVV10", "program": "The DFT code, phono3py 4.13 and FourPhonon 1.3, with our own scripts for the force constants", "known_error": "In our test of r²SCAN+rVV10 near 300 K on 14 crystals of layers or chains, and none of molecules, it was typically a factor of 1.4 from the measured value, and mostly too high."}, "notes": ["The crystal is taken as perfectly ordered, and any mixing of its elements on one kind of site, as in a solid solution, would usually lower the conductivity, and greatly if their masses differ widely.", "The conductivity is a mean over directions, for the perfect lattice as it is at 0 K, whether or not that survives to this temperature.", "The force constants were fitted to the forces in 70 randomly displaced supercells, with Born charges found by perturbation theory with r²SCAN.", "Across weak bonds the value is the least sure: in three layered crystals, other random supercells moved it by 11 to 24%, and the ratio of the best direction to the worst by up to 37%.", "The strongest bonds set the cubic forces' share, which says little of a loosely held atom.", "The carriers' medians are weighted by the heat that each mode carries, and that of the free path needn't be the product of the other two. These medians follow whichever modes still carry the heat, so more scattering can raise them.", "Branches are counted from the lowest at each wavevector.", "The phonons' mesh has 385 wavevectors, and a listed mode's share of the heat is that of all its equivalent wavevectors together. The modes nearest Γ also stand for the longer waves that the mesh misses, so their shares, and those of the lowest frequencies, depend on the mesh.", "Tunnelling between branches is in the conductivity, and is left out of the shares of the heat and of the medians.", "Wavevectors q are in the reciprocal axes of the conventional cell.", "The vibrations are calculated without spin–orbit coupling, which can shift them with such heavy atoms.", "The remaining notes are on the crystal's structure and ground state.", "Without spin–orbit coupling, a wide gap in r²SCAN+rVV10 of an oxide of Bi is typically within about 10% of the measured edge of absorption.", "With spin–orbit coupling a gap in r²SCAN+rVV10 is usually too narrow, so it needn't be nearer the real one than the gap without."], "values": {"conductivity_W_per_m_K": 2.0, "conductivity_by_axis_W_per_m_K": {"a": 2.8, "b": 1.5, "c": 2.4}, "principal_conductivities_W_per_m_K": [1.5, 1.6, 2.9], "isotopically_pure_conductivity_W_per_m_K": 2.0, "conductivity_in_100_nm_grains_W_per_m_K": 1.6, "conductivity_by_axis_within_one_100_nm_grain_W_per_m_K": {"a": 2.3, "b": 1.2, "c": 2.0}, "frequency_below_which_heat_is_carried_in_100_nm_grains_cm-1": {"50%": 49, "90%": 191}, "percent_of_heat_by_the_lowest_three_branches_in_100_nm_grains": 46, "lattice_thermal_diffusivity_mm2_per_s": 0.91, "isochoric_heat_capacity_MJ_per_m3_K": 2.22, "heat_carriers": {"median_free_path_nm": 13, "median_speed_km_per_s": 1.7, "median_lifetime_ps": 7.7, "percent_of_heat_capacity_that_carries_half_the_heat": 1.5}, "frequency_below_which_heat_is_carried_cm-1": {"50%": 42, "90%": 178}, "percent_of_heat_by_frequency_cm-1": {"0 to 50": 60, "50 to 100": 23, "100 to 150": 4, "150 to 200": 6, "200 to 250": 0, "250 to 300": 1, "300 to 350": 1, "over 350": 5}, "percent_of_heat_by_branch": {"1": 17, "2": 22, "3": 17, "4": 6, "5": 6, "6": 3, "7 to 60": 29}, "modes_that_carry_the_most_heat": [{"branch": 2, "at": "q = (1/11, 1/5, 0)", "equivalent_wavevectors": 4, "frequency_cm-1": 21, "speed_km_per_s": 2.0, "lifetime_ps": 43, "percent_of_heat": 2.4}, {"branch": 2, "at": "q = (1/11, 0, 0)", "equivalent_wavevectors": 2, "frequency_cm-1": 18, "speed_km_per_s": 2.1, "lifetime_ps": 62, "percent_of_heat": 2.2}, {"branch": 2, "at": "q = (1/11, 0, −1/7)", "equivalent_wavevectors": 2, "frequency_cm-1": 17, "speed_km_per_s": 2.1, "lifetime_ps": 50, "percent_of_heat": 1.8}, {"branch": 3, "at": "q = (1/11, 1/5, −1/7)", "equivalent_wavevectors": 4, "frequency_cm-1": 33, "speed_km_per_s": 3.3, "lifetime_ps": 13, "percent_of_heat": 1.8}, {"branch": 3, "at": "q = (1/11, 0, −1/7)", "equivalent_wavevectors": 2, "frequency_cm-1": 29, "speed_km_per_s": 3.5, "lifetime_ps": 17, "percent_of_heat": 1.7}, {"branch": 3, "at": "q = (1/11, 1/5, 0)", "equivalent_wavevectors": 4, "frequency_cm-1": 29, "speed_km_per_s": 2.7, "lifetime_ps": 17, "percent_of_heat": 1.7}, {"branch": 2, "at": "q = (1/11, 1/5, −1/7)", "equivalent_wavevectors": 4, "frequency_cm-1": 20, "speed_km_per_s": 2.1, "lifetime_ps": 30, "percent_of_heat": 1.7}, {"branch": 3, "at": "q = (0, 0, 1/7)", "equivalent_wavevectors": 2, "frequency_cm-1": 29, "speed_km_per_s": 3.1, "lifetime_ps": 21, "percent_of_heat": 1.7}], "heat_capacity_weighted_anharmonic_linewidth_percent_of_frequency": 3.0, "cubic_forces_at_classical_thermal_displacements_percent_of_harmonic": 15, "four_phonon_percent_of_heat_carrying_phonons_scattering": 14, "tunnelling_percent_of_conductivity": 12}, "structure": {"cell": {"a": 4.479, "b": 12.333, "c": 6.717, "beta": 126.4}, "sites": [["Bi", "4e", 0.195, 0.1465, 0.1725], ["As", "4e", 0.2698, 0.0793, 0.727], ["O", "4e", 0.0474, 0.5736, 0.6963], ["O", "4e", 0.0908, 0.1907, 0.5185], ["O", "4e", 0.3999, 0.6504, 0.494]], "relaxed_in": "r²SCAN+rVV10", "starting_structure": "a calculated one from the Alexandria database"}, "ground_state": {"method": "r²SCAN+rVV10", "program": "dft", "energy_above_hull_meV_per_atom": 0, "magnetic_order": "none"}, "notes_on_the_results": {"notes": ["The direction of the lowest principal value lies along b.", "The conductivity would be 16% higher without four-phonon scattering, and 1% lower in the relaxation-time approximation.", "Our own correction for the longest sound waves, which phono3py's mesh samples poorly, gives 11% of the conductivity.", "The grains' walls are taken to scatter every phonon. The conductivity in grains includes 0.24 W/(m K) of tunnelling, which was calculated again with the walls' scattering added to the modes' widths. The values by axis within one grain include tunnelling.", "Tunnelling isn't calculated again for the mean values without four-phonon scattering and with one isotope of each element, but is held at 0.24 W/(m K).", "By the fitted force constants, the lowest optical mode at Γ is 38 cm⁻¹, with 57% of its kinetic energy on Bi, 25% on As and 18% on O; and the lowest mode of the waves that double the cell, at q = (0, 1/2, 0), is 22 cm⁻¹, with 62% of its kinetic energy on Bi, 23% on As and 15% on O. Under 40 cm⁻¹ the fit can be off by tens of cm⁻¹, and can hide a weak instability. A mode can be low because its atoms are heavy, so these shares needn't show which atom is held most loosely.", "A separate calculation of its harmonic spectrum, by frozen waves, found no imaginary mode at its own wavevectors."]}, "run_times": {"this_property": ["Drawing of randomly displaced supercells: 2 s on 4 vCPUs (AMD EPYC).", "r²SCAN+rVV10 single point, 72 runs: from 8 s (60 atoms, 4 k-points) to 37 s (100 atoms, 2×2×2 k-mesh) on 16 vCPUs (AMD EPYC), summing to 18 min.", "r²SCAN+rVV10 single point, 2 runs (60 atoms, 3 k-points): 17 to 18 s each on 4 vCPUs (AMD EPYC).", "r²SCAN DFPT permittivity and Born charges with their ground state (20 atoms, 30 k-points, further k-points of its own for the field's response): 19 s on 16 vCPUs (AMD EPYC).", "phono3py and FourPhonon, phonon Boltzmann transport with three-phonon scattering and randomly sampled four-phonon processes, after a fit of force constants to given forces (20 atoms, 385 three-phonon q-points): 6.4 min on 16 vCPUs (Intel Xeon).", "Together these used 6.5 vCPU-hours."]}}